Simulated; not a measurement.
{"formula": "C12H13N3S", "space_group": "P-1", "property": "Bader charges", "method": {"name": "r²SCAN+rVV10, with Bader's analysis of the density", "program": "our DFT code", "known_error": "In our tests on over 100 crystals, our DFT code's and VASP's mean charges of an element differed by 0.01 e in the median, and by about 0.3 e at most, in perchlorates, where our DFT code's match a calculation with all the electrons."}, "notes": ["Sites are numbered by element in the order of the structure's list, and are given only where an element's atoms differ by 0.05 e or more.", "A Bader charge is not an oxidation state: in a salt it's usually smaller, and in an alloy it also counts how the atoms share the space.", "Our own script averages the atoms' charges, and gives any maximum of the density on a bond between two like atoms of a non-metal or metalloid to those atoms.", "The remaining notes are on the crystal's structure and ground state.", "In a crystal of molecules, the gap in r²SCAN+rVV10 was typically 35 to 45% narrower than by G₀W₀ in our tests."], "values": {"mean_charges_e": {"C": 0.06, "H": 0.07, "N": -0.55, "S": 0.08}, "charges_of_unlike_sites_e": {"C1": 0.02, "C2": 0.45, "C3": -0.16, "C4": -0.01, "C5": -0.21, "C6": 0.39, "C7": 0.33, "C8": -0.05, "C9": -0.02, "C10": -0.01, "C11": -0.04, "C12": -0.03, "H1": 0.1, "H2": 0.06, "H3": 0.06, "H4": 0.07, "H5": 0.05, "H6": 0.06, "H7": 0.07, "H8": 0.15, "H9": 0.05, "H10": 0.03, "H11": 0.05, "H12": 0.09, "H13": 0.05, "N1": -0.1, "N2": -0.92, "N3": -0.62}, "mean_basin_volumes_Å3": {"C": 10.6, "H": 6.2, "N": 12.9, "S": 26.2}}, "structure": {"cell": {"a": 5.941, "b": 7.135, "c": 13.182, "alpha": 100.16, "beta": 92.89, "gamma": 92.93}, "sites": [["C", "2i", 0.0188, 0.2231, 0.3189], ["C", "2i", 0.0314, 0.2355, 0.4295], ["C", "2i", 0.1158, 0.839, 0.9074], ["C", "2i", 0.1179, 0.3389, 0.7782], ["C", "2i", 0.1909, 0.2669, 0.2627], ["C", "2i", 0.2116, 0.2449, 0.5015], ["C", "2i", 0.2223, 0.2527, 0.6913], ["C", "2i", 0.2272, 0.3507, 0.8749], ["C", "2i", 0.4208, 0.3421, 0.3079], ["C", "2i", 0.4311, 0.1754, 0.7002], ["C", "2i", 0.4382, 0.2772, 0.885], ["C", "2i", 0.4614, 0.8112, 0.2025], ["H", "2i", 0.0437, 0.601, 0.2307], ["H", "2i", 0.1457, 0.825, 0.7182], ["H", "2i", 0.1357, 0.8552, 0.9912], ["H", "2i", 0.1521, 0.9773, 0.8854], ["H", "2i", 0.148, 0.4199, 0.9428], ["H", "2i", 0.2323, 0.7367, 0.8724], ["H", "2i", 0.2987, 0.8716, 0.1959], ["H", "2i", 0.3921, 0.2477, 0.4957], ["H", "2i", 0.4066, 0.4571, 0.3737], ["H", "2i", 0.5199, 0.3991, 0.2515], ["H", "2i", 0.4784, 0.7122, 0.039], ["H", "2i", 0.5109, 0.1079, 0.6323], ["H", "2i", 0.4853, 0.7682, 0.6643], ["N", "2i", 0.1118, 0.7582, 0.4203], ["N", "2i", 0.1154, 0.248, 0.5926], ["N", "2i", 0.1628, 0.767, 0.5181], ["S", "2i", 0.1715, 0.2468, 0.1285]], "relaxed_in": "r²SCAN+rVV10", "starting_structure": "a measured one from the Crystallography Open Database"}, "ground_state": {"method": "r²SCAN+rVV10", "program": "our DFT code", "energy_above_hull_meV_per_atom": 236, "magnetic_order": "none"}, "run_times": {"this_property": ["Our DFT code, r²SCAN+rVV10 single point with Bader charges (58 atoms, 80 k-points): 63 s on 16 vCPUs (Intel Xeon)."]}}